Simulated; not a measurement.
{"formula": "K3Sc3HfTe8", "space_group": "R-3m", "property": "Bader charges", "method": {"name": "r²SCAN+rVV10, with Bader's analysis of the density", "program": "our DFT code", "known_error": "In our tests on over 100 crystals, our DFT code's and VASP's mean charges of an element differed by 0.01 e in the median, and by about 0.3 e at most, in perchlorates, where our DFT code's match a calculation with all the electrons."}, "notes": ["Sites are numbered by element in the order of the structure's list, and are given only where an element's atoms differ by 0.05 e or more.", "A Bader charge is not an oxidation state: in a salt it's usually smaller, and in an alloy it also counts how the atoms share the space.", "Our own script averages the atoms' charges, and gives any maximum of the density on a bond between two like atoms of a non-metal or metalloid to those atoms.", "The values leave out spin–orbit coupling.", "The remaining notes are on the crystal's structure and ground state.", "Without spin–orbit coupling, a narrow gap in r²SCAN+rVV10 of a compound of Sb, Te, Hg or Tl can be too wide as well as too narrow.", "With spin–orbit coupling a gap in r²SCAN+rVV10 is usually too narrow, so it needn't be nearer the real one than the gap without."], "structure": {"cell": {"a": 8.39, "c": 24.676}, "sites": [["K", "9d", 0.5, 0, 0.5], ["Sc", "9e", 0.5, 0, 0], ["Hf", "3a", 0, 0, 0], ["Te", "6c", 0, 0, 0.2666], ["Te", "18h", 0.1659, 0.8341, 0.0667]], "relaxed_in": "r²SCAN+rVV10", "starting_structure": "a calculated one from the Alexandria database"}, "values": {"mean_charges_e": {"K": 0.79, "Sc": 1.71, "Hf": 1.9, "Te": -1.18}, "charges_of_unlike_sites_e": {"Te1": -1.24, "Te2": -1.15}, "mean_basin_volumes_Å3": {"K": 22.5, "Sc": 11.8, "Hf": 15.2, "Te": 46.9}}, "ground_state": {"method": "r²SCAN+rVV10", "program": "our DFT code", "energy_above_hull_meV_per_atom": 6, "magnetic_order": "none"}, "run_times": {"this_property": ["Our DFT code, r²SCAN+rVV10 single point with Bader charges (15 atoms, 108 k-points): 26 s on 16 vCPUs (Intel Xeon)."]}}